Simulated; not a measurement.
{"formula": "Ru2Rh3Pt4", "space_group": "C2/m", "property": "electric field gradients and quadrupole couplings", "method": {"name": "r²SCAN", "program": "dft", "known_error": "These runs use's own PAW data, which differ from the ground state's."}, "notes": ["The gradients are for atoms at rest. Vzz is the tensor's principal value of largest size. A coupling is the size of eQVzz/h, for the isotope's tabulated quadrupole moment Q (Stone, IAEA, INDC(NDS)-0833, 2021). A site's number counts its element's sites in the structure's order.", "Spin–orbit coupling is left out, which can move the gradients at and beside Pt. In our tests it moved some heavy elements' by next to nothing, and Bi's in Bi₂Se₃ by over half."], "caution": "Some of these results are doubtful; see the notes after them.", "structure": {"cell": {"a": 11.551, "b": 3.838, "c": 6.143, "beta": 108.28}, "sites": [["Ru", "4i", 0.3281, 0, 0.0036], ["Rh", "2a", 0, 0, 0], ["Rh", "4i", 0.1136, 0, 0.6792], ["Pt", "4i", 0.2212, 0, 0.325], ["Pt", "4i", 0.448, 0, 0.6759]], "relaxed_in": "r²SCAN", "starting_structure": "a calculated one from the Alexandria database"}, "values": {"sites": {"Ru": {"Vzz_1e21_V_per_m2": -0.77, "asymmetry": 0.79, "isotope": "101Ru", "quadrupole_coupling_size_MHz": 8.59, "highest_NQR_line_MHz": 2.35}, "Rh1": {"Vzz_1e21_V_per_m2": -1.7, "asymmetry": 0.54}, "Rh2": {"Vzz_1e21_V_per_m2": -1.07, "asymmetry": 0.18}, "Pt1": {"Vzz_1e21_V_per_m2": -2.09, "asymmetry": 0.13, "Vzz_axis": "along its bonds to Pt and Rh"}, "Pt2": {"Vzz_1e21_V_per_m2": 1.65, "asymmetry": 0.09, "Vzz_axis": "at 74° to its shortest bond (to Rh)"}}}, "ground_state": {"method": "r²SCAN", "program": "dft", "energy_above_hull_meV_per_atom": 11, "magnetic_order": "none"}, "notes_on_the_results": {"notes": ["By Löwdin's projections in the DFT code, Pt1's d orbitals hold 8.86 electrons, and dxy + dx²−y² − (dxz + dyz)/2 − dz² is −0.04, with z along the axis of Vzz; Pt2's d orbitals hold 8.87 electrons, and dxy + dx²−y² − (dxz + dyz)/2 − dz² is +0.02, with z along the axis of Vzz. These counts move charge from anions to cations, so they compare only between sites with like neighbours, and to about 0.03 electron. A positive imbalance makes Vzz more positive, but uneven p orbitals, which aren't counted, often outweigh it.", "The gradient at Pt1 and Pt2 is what is left of large parts that cancel.", "At Ru, Rh1 and Rh2, a coarser mesh of k-points may change the gradient by up to a quarter, or by 0.04 × 10²¹ V/m² where it is small.", "We haven't compared a gradient at Pt1 and Pt2 with measurement, so the known error doesn't cover it."]}, "run_times": {"this_property": ["r²SCAN single point with electric field gradients (9 atoms, 3,402 k-points): 2.8 min on 16 vCPUs (Intel Xeon).", "r²SCAN single point with electric field gradients on a coarser k-mesh as a check (9 atoms, 1,617 k-points): 2.2 min on 4 vCPUs (Intel Xeon).", "r²SCAN single point (9 atoms, 784 k-points): 22 s on 16 vCPUs (AMD EPYC).", "Together these used 59 vCPU-minutes."]}}